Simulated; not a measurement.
{"formula": "C12H10I3N2Sb", "space_group": "P-1", "property": "Mössbauer parameters", "of": {"nucleus": "121Sb"}, "method": {"name": "r²SCAN+rVV10", "program": "dft", "known_error": "In our tests its isomer shifts missed 16 measured ones by 0.5 mm/s on average, and its quadrupole couplings missed 83 measured ones of various elements, three of them Sb's, by 10% in the median."}, "notes": ["The parameters are for atoms at rest. Velocities are for the γ ray of 37.13 keV. The coupling is eQVzz, for the ground level's tabulated quadrupole moment Q of −543 mb (Stone, IAEA, INDC(NDS)-0833, 2021).", "The isomer shift is against InSb, from the density at the nucleus by a straight line that is fitted to the measured shifts of 16 sites. In our tests that line put InSb itself at +0.47 mm/s, and not at zero. How well it ranks similar crystals hasn't been tested.", "Spin–orbit coupling is left out, which can move the gradients at and beside Sb and I. In our tests it moved some heavy elements' by next to nothing, and Bi's in Bi₂Se₃ by over half.", "The remaining notes are on the crystal's structure and ground state.", "The gap in r²SCAN+rVV10 is typically 20 to 30% too narrow, by our tests.", "With spin–orbit coupling a gap in r²SCAN+rVV10 is usually too narrow, so it needn't be nearer the real one than the gap without."], "caution": "The crystal's structure or ground state is in some doubt; see the notes after the results.", "structure": {"cell": {"a": 8.898, "b": 9.587, "c": 10.65, "alpha": 67.35, "beta": 85.68, "gamma": 78.68}, "sites": [["N", "2i", 0.1113, 0.0924, 0.2318], ["N", "2i", 0.2176, 0.2657, 0.778], ["H", "2i", 0.0737, 0.7618, 0.7296], ["H", "2i", 0.0804, 0.4257, 0.2733], ["H", "2i", 0.0655, 0.3234, 0.914], ["H", "2i", 0.2092, 0.5112, 0.9351], ["H", "2i", 0.3094, 0.9591, 0.1961], ["H", "2i", 0.3197, 0.4918, 0.2762], ["H", "2i", 0.3818, 0.2227, 0.6434], ["H", "2i", 0.413, 0.659, 0.8565], ["H", "2i", 0.4782, 0.1379, 0.1881], ["H", "2i", 0.4599, 0.5995, 0.3449], ["C", "2i", 0.0485, 0.2216, 0.2508], ["C", "2i", 0.1349, 0.3263, 0.2511], ["C", "2i", 0.1713, 0.3448, 0.8581], ["C", "2i", 0.2518, 0.449, 0.8697], ["C", "2i", 0.2631, 0.0656, 0.2098], ["C", "2i", 0.293, 0.3007, 0.228], ["C", "2i", 0.3484, 0.2876, 0.7081], ["C", "2i", 0.3565, 0.1666, 0.2051], ["C", "2i", 0.3814, 0.4095, 0.2346], ["C", "2i", 0.3886, 0.4728, 0.7974], ["C", "2i", 0.4364, 0.3878, 0.7154], ["C", "2i", 0.4731, 0.5829, 0.8079], ["Sb", "2i", 0.0421, 0.0901, 0.7685], ["I", "2i", 0.1428, 0.6692, 0.4487], ["I", "2i", 0.2176, 0.8168, 0.0159], ["I", "2i", 0.2532, -0.0014, 0.591]], "relaxed_in": "r²SCAN+rVV10", "starting_structure": "a measured one from the Crystallography Open Database"}, "values": {"sites": {"Sb": {"isomer_shift_mm_per_s": -8.52, "quadrupole_coupling_mm_per_s": -8.01, "Vzz_1e21_V_per_m2": 18.3, "asymmetry": 0.36, "Vzz_axis": "towards a neighbouring N"}}}, "ground_state": {"method": "r²SCAN+rVV10", "program": "dft", "energy_above_hull_meV_per_atom": 219, "magnetic_order": "none"}, "notes_on_the_results": {"notes": ["By Löwdin's projections, Sb's valence shell holds 1.95 s and 2.26 p electrons, of which the p orbital along the axis of Vzz holds 0.63 electrons, and the two across it 0.82 each on average. These counts move charge from anions to cations, so they compare only between sites with like neighbours, and to about 0.03 electron. In our tests an imbalance of under 0.2 electron followed the gradient poorly. In a few test crystals an s electron was worth about −19 mm/s of shift, and a p electron +1.", "The remaining notes are on the crystal's structure and ground state.", "The ground state's band edges weren't searched for again with spin–orbit coupling, so its gap with that may be too wide."]}, "run_times": {"this_property": ["r²SCAN+rVV10 single point with electric field gradients (56 atoms, 60 k-points): 32 s on 16 vCPUs (AMD EPYC).", "r²SCAN+rVV10 single point (56 atoms, 60 k-points): 55 s on 16 vCPUs (AMD EPYC).", "Together these used 23 vCPU-minutes."]}}